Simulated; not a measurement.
{"title": "HCl turning OH into H₂O, on hydroxylated β-Ga₂O₃(010), with 5.8 terminal OH and 5.8 bridging OH per nm²", "sort": "an anion's removal by an acid", "process": "chemical etching, by neutral molecules or atoms in a vacuum, with no ions, light or solvent", "equation": "*Ga + *OH + HCl(g) → *Ga–Cl + H₂O(g)", "notation": "A star marks an atom that is bound to the rest of the solid, a dot a dangling bond, and (g) one molecule or atom in the gas.", "surface": "hydroxylated β-Ga₂O₃(010), with 5.8 terminal OH and 5.8 bridging OH per nm².", "molecules": ["HCl, hydrogen chloride"], "series": [{"series": "A molecule parts over two of the surface's atoms (the proton's relay: none; the surface: hydroxylated β-Ga₂O₃(010), with 5.8 terminal OH and 5.8 bridging OH per nm²; the atoms to which its halves are drawn: Ga and OH)", "what_changes": "the etchant", "here": "HCl"}, {"series": "A molecule parts over two of the surface's atoms (the etchant: HCl; the surface: hydroxylated β-Ga₂O₃(010), with 5.8 terminal OH and 5.8 bridging OH per nm²; the atoms to which its halves are drawn: Ga and OH)", "what_changes": "the proton's relay", "here": "none"}, {"series": "A molecule parts over two of the surface's atoms (the etchant: HCl; the proton's relay: none; the atoms to which its halves are drawn: a cation and OH)", "what_changes": "the surface and its site", "here": "hydroxylated β-Ga₂O₃(010), with 5.8 terminal OH and 5.8 bridging OH per nm²; Ga and OH"}], "method": {"slab": "The slab was cut from the bulk crystal, with 6 planes, of which the lowest 2 are held. Water was split on it, at places that were sought with the learned potential PET-MAD and ranked in r²SCAN+rVV10. Its back has the same ending, which is held too. For this record DFT relaxed all but the 64 held atoms of the slab's 168 (Ga₄₈H₃₂O₈₈), in a periodic cell of 11.59 by 12.21 Å at 104° (1.37 nm²) that is 27.5 Å high. The cell's sides and the held atoms' places were set beforehand, with our DFT code, another plane-wave PAW code.", "dft": "Plane-wave PAW DFT in VASP 6.6.1, with a cutoff of 500 eV, the Γ point alone, Gaussian smearing of 0.01 eV and a dipole correction. Each gas is one molecule in a box, at the same cutoff. The PAW datasets are VASP's Cl_h, Ga_d, H_GW and O_GW_new, whose projectors are applied in real space on slabs. Structures were converged on r²SCAN+rVV10's own forces, to 0.03 eV/Å unless a doubt says otherwise, by our optimiser, in which a learned potential only chooses the next point. Each energy is then a single point from a fresh start, with its total moment held at a whole number. Where a closed shell on a slab had orbitals that polarise easily, or a narrow gap, a start with opposed moments was tried too, and a triplet if that won, if the gap was narrow or, in r²SCAN+rVV10, if one atom had filled and empty levels close together. A molecule with a small gap was tried at other total moments. Other methods began from r²SCAN+rVV10's moments, and on a slab kept an open shell's total. The lowest state is given, and that search can miss a lower one. The values in HSE06-D3(BJ), rev-vdW-DF2 and RPBE are such single points on r²SCAN+rVV10's structures, and not those methods' own minima or saddles. RPBE has no dispersion term, so can put a state that dispersion binds, as it does a large adsorbed molecule, far too high. Short launches in RPBE start each run, seed its spins, and print the charges of r²SCAN+rVV10's orbitals, which they then hold still. Their energies and forces, of which VASP can warn, aren't used. HSE06's exact exchange is on VASP's coarser grid (PRECFOCK = Fast), which by an estimate puts about 1% of such cases off by 0.02 to 0.05 eV, or over 10% of a small value.", "search": "Paths were searched with the potential PET-MAD (PET-MAD-S 1.6, learned from r²SCAN without spin), with D3(BJ) added. From 16 choices of reacting atoms it relaxed 172 poses with the bonds half made, tried to climb from 25 of them to saddles, and drove the bonds from 16 other starts, and found 12 paths, repeats included. The choices were of these sorts: over two bonded atoms; over two atoms that aren't bonded. 4 of the lowest paths were then tried in DFT. The record gives one that runs downhill from the gas if there is one, and otherwise the lowest, preferring those without side reactions. A lower path, or another reaction altogether, may exist. Any barrier between the gas and the path's start wasn't searched for in DFT. Beside those counts, a second search from 38 new starts, with another learned potential, offered DFT two further paths. The lowest product was also sought by a second search, from new starts.", "zero_point_terms": "They are harmonic, from the vibrations of 10 atoms at and around the reacting bonds, with all the others held. DFT's are from central differences of 0.03 Å, which soften the turning of an X–H, so that a free H₂'s or HF's reads up to about 200i cm⁻¹. "}, "known_errors": ["This sort of step hasn't been checked against measurements. Where 17 saddles from the same search were set against experiments, mostly for small molecules on silicon and metals, r²SCAN+rVV10's energy from the gas was off by 0.38 eV on average (70% of their mean size), and too low in 16. These checks, and any counts of repeated searches, are from calculations in our DFT code, another code. The quickest 26 of 28 steps that were searched afresh in both codes had the same sort of outcome, though in one a search found only a part of the path. Their r²SCAN+rVV10 barriers and other energies differed by a mean 0.018 eV (under 2%), and by at most 0.05 eV but for two reaction energies (0.13 and 0.28 eV), whose searches probably found different products. The other 2 weren't compared.", "In a random 44 steps with a whole barrier, a harder search from another seed moved that by a mean 0.04 eV (3%), and lowered no highest saddle by over 0.05 eV, but in two it found only a barrier 0.3 or 0.5 eV (5 or 48%) higher. Of eight with a partial or stray path, it lowered one by 1.05 eV (75% of those barriers' mean). Of 11 with no barrier, it gave a saddle in one. ", "Energies are electronic ones, extrapolated to no smearing, with no zero-point, thermal or entropy terms and no spin–orbit coupling. They hold for this slab and coverage, and the slab's size wasn't varied for this case."], "reacting_bonds": {"mechanism_searched": "The molecule's Cl goes to Ga. Its H goes to OH, which leaves as H₂O.", "site_and_mechanism": "over two bonded atoms", "bonds_to_form": ["Ga125–Cl169", "O153–H170"], "bonds_to_break": ["Cl169–H170"], "bonds_free_to_break_or_stay": ["O153–Ga125"]}, "outcome": "No barrier was found along this path. DFT followed it downhill to the reacted state. It starts 0.06 eV below the reactants apart, with the gas's nearest atom 2.7 Å from one of the surface's. That took a rough scan of the bonds' lengths out of a shallow minimum, which rose by no more than 0.01 eV. The step's largest rise is from the path's end to the products apart.", "values": [{"quantity": "barrier from the path's start to its end", "definition": "No saddle was found, in r²SCAN+rVV10. The other methods didn't test that.", "eV": {"r²SCAN+rVV10": 0.0}}, {"quantity": "largest rise", "definition": "Each method's own largest rise from one state to a later one, between the reactants and the products, among the states that it calculated. In r²SCAN+rVV10 it's from the path's end to the products apart.", "eV": {"r²SCAN+rVV10": 0.9, "HSE06-D3(BJ)": 0.76, "rev-vdW-DF2": 0.72, "RPBE": 0.13}, "agreement": "The slab's 3 methods with dispersion span 0.18 eV, or 20% of r²SCAN+rVV10's value.", "zero_point_term_to_add_eV": {"r²SCAN+rVV10": -0.13}}, {"quantity": "reaction energy", "definition": "The energy of the products apart less that of the reactants apart. It's negative where the step releases energy. The surface after was relaxed from this path's end, and may not be in its lowest form.", "eV": {"r²SCAN+rVV10": -0.49, "HSE06-D3(BJ)": -0.57, "rev-vdW-DF2": -0.5, "RPBE": -0.49}, "agreement": "The slab's 3 methods with dispersion agree on the sign, and span 0.08 eV, or 16% of r²SCAN+rVV10's value. RPBE, without dispersion, has the same sign as r²SCAN+rVV10.", "zero_point_term_to_add_eV": {"r²SCAN+rVV10": 0.05}}, {"quantity": "reaction energy to the lowest product found", "definition": "The same equation's energy, to the lowest product of a separate search over sites and conformers, which a learned potential proposed and DFT relaxed. No path to that product was calculated. This case's series take this value. Its route or site: over two bonded atoms. In it Ga125 is bonded to O105, O132, O137, O113 and Cl169; Cl169 is bonded to Ga125.", "eV": {"r²SCAN+rVV10": -0.61, "HSE06-D3(BJ)": -0.7, "rev-vdW-DF2": -0.56, "RPBE": -0.54}, "agreement": "The slab's 3 methods with dispersion agree on the sign, and span 0.14 eV, or 23% of r²SCAN+rVV10's value. RPBE, without dispersion, has the same sign as r²SCAN+rVV10."}, {"quantity": "reaction energy before anything leaves", "definition": "The energy of the path's end less that of the reactants apart.", "eV": {"r²SCAN+rVV10": -1.39, "HSE06-D3(BJ)": -1.33, "rev-vdW-DF2": -1.22, "RPBE": -0.62}, "agreement": "The slab's 3 methods with dispersion agree on the sign, and span 0.17 eV, or 12% of r²SCAN+rVV10's value. RPBE, without dispersion, has the same sign as r²SCAN+rVV10.", "zero_point_term_to_add_eV": {"r²SCAN+rVV10": 0.17}}, {"quantity": "desorption energy of what leaves", "definition": "The energy of the products apart less that of the path's end. It includes the surface's relaxation afterwards, and no barrier to it was searched for.", "eV": {"r²SCAN+rVV10": 0.9, "HSE06-D3(BJ)": 0.76, "rev-vdW-DF2": 0.72, "RPBE": 0.13}, "agreement": "The slab's 3 methods with dispersion agree on the sign, and span 0.18 eV, or 20% of r²SCAN+rVV10's value. RPBE, without dispersion, has the same sign as r²SCAN+rVV10.", "zero_point_term_to_add_eV": {"r²SCAN+rVV10": -0.13}}], "states": {"about": "All of these are r²SCAN+rVV10's, unless a key names another method. An atom's number is its place in the cell, and a bonded neighbour is any atom within about 1.3 times the sum of the covalent radii, which at a saddle can be a mere contact. Energies count from the surface before the step, with any arriving gas far away. Stiff vibrations are the harmonic ones above 1300 cm⁻¹, of the atoms around the reacting bonds alone. A slab's gap and edges are those of the whole thin slab at its k-points, surface states and underside included, so they aren't the material's own. Where a molecule has no bound empty level, its LUMO is a state of its box. The dipole is the whole cell's, and is positive where its positive end is on top. Bader's charges are from VASP's smooth valence density, in basins that critic2 found, and in tests lay up to 0.23 e from those of our DFT code (about 6% of Si's, and 10% of H's). ", "in_order": [{"state": "the surface before the step", "is": "a minimum", "lengths_Å": {"O153–Ga125": 1.9}, "stiff_vibrations_per_cm": [2921, 3826], "bonded_neighbours_Å": {"Ga125": "O105 1.87, O132 1.89, O153 1.90, O137 1.93, O113 2.07", "O153": "H167 0.96, Ga125 1.90"}, "bader_charges_e": {"Ga125": 1.95, "O153": -1.32}, "gap_eV": {"r²SCAN+rVV10": 3.4, "HSE06-D3(BJ)": 4.62}, "band_edges_from_the_vacuum_eV": {"r²SCAN+rVV10": {"highest_filled": -6.92, "lowest_empty": -3.52}, "HSE06-D3(BJ)": {"highest_filled": -7.8, "lowest_empty": -3.18}}, "dipole_e_Å": -0.06}, {"state": "the arriving gas", "is": "a molecule of HCl", "lengths_Å": {"Cl169–H170": 1.28}, "stiff_vibrations_per_cm": [2979], "bonded_neighbours_Å": {"Cl169": "H170 1.28", "H170": "Cl169 1.28"}, "bader_charges_e": {"Cl169": -0.3, "H170": 0.3}, "homo_lumo_gap_eV": {"r²SCAN+rVV10": 7.79, "HSE06-D3(BJ)": 8.3}}, {"state": "the path's start", "is": "no minimum, but the point from which DFT's free relaxation began, as the potential's search placed it", "energy_eV": -0.06, "lengths_Å": {"Ga125–Cl169": 5.17, "O153–H170": 2.71, "Cl169–H170": 1.28, "O153–Ga125": 1.83}}, {"state": "the path's end", "is": "a minimum", "energy_eV": -1.39, "lengths_Å": {"Ga125–Cl169": 2.33, "O153–H170": 0.97, "Cl169–H170": 2.54, "O153–Ga125": 2.09}, "stiff_vibrations_per_cm": [1591, 3015, 3287, 3710], "bonded_neighbours_Å": {"Ga125": "O132 1.91, O137 1.96, O105 1.98, O113 2.04, O153 2.09, Cl169 2.33", "O153": "H170 0.97, H167 0.99, Ga125 2.09", "Cl169": "Ga125 2.33", "H170": "O153 0.97"}, "bader_charges_e": {"Ga125": 1.96, "O153": -1.33, "Cl169": -0.68, "H170": 0.67}, "gap_eV": {"r²SCAN+rVV10": 3.28, "HSE06-D3(BJ)": 4.36}, "dipole_e_Å": -0.33}, {"state": "the surface after the step", "is": "a minimum", "lengths_Å": {"Ga125–Cl169": 2.2}, "stiff_vibrations_per_cm": [2903], "bonded_neighbours_Å": {"Ga125": "O105 1.90, O132 1.91, O137 1.94, O113 2.06, Cl169 2.20", "Cl169": "Ga125 2.20"}, "bader_charges_e": {"Ga125": 1.89, "Cl169": -0.62}, "gap_eV": {"r²SCAN+rVV10": 3.33, "HSE06-D3(BJ)": 4.36}, "band_edges_from_the_vacuum_eV": {"r²SCAN+rVV10": {"highest_filled": -7.42, "lowest_empty": -4.09}, "HSE06-D3(BJ)": {"highest_filled": -8.11, "lowest_empty": -3.75}}, "dipole_e_Å": -0.51}, {"state": "the leaving gas", "is": "a molecule of H₂O", "lengths_Å": {"O153–H170": 0.96}, "stiff_vibrations_per_cm": [1635, 3778, 3881], "bonded_neighbours_Å": {"O153": "H167 0.96, H170 0.96", "H170": "O153 0.96"}, "bader_charges_e": {"O153": -1.23, "H170": 0.61}, "homo_lumo_gap_eV": {"r²SCAN+rVV10": 7.2, "HSE06-D3(BJ)": 7.96}}]}, "structures": {"about": "Positions in Å of the reacting groups and the atoms that hold them, with the vacuum along +z. The minima and saddles are r²SCAN+rVV10's. The slab is periodic in its plane, so two bonded atoms may be printed a cell apart.", "the path's start": "O105 4.25 4.00 14.12; O113 1.63 3.92 14.21; Ga125 3.11 4.00 15.65; O132 2.79 2.10 15.58; O137 2.87 5.94 15.68; O153 3.67 3.87 17.38; H167 4.08 4.68 17.69; Cl169 1.21 2.92 20.35; H170 2.17 3.26 19.55", "the path's end": "O105 4.19 4.04 14.18; O113 1.61 3.91 14.19; Ga125 2.95 4.02 15.72; O132 2.86 2.12 15.57; O137 2.89 5.98 15.70; O153 4.50 4.17 17.10; H167 5.09 4.93 16.85; Cl169 1.58 3.93 17.60; H170 4.06 4.39 17.93"}, "run_times": ["search for the step's paths with the learned potential PET-MAD and D3(BJ) (170 atoms): 5,734 s on 16 vCPUs (AMD EPYC).", "starts for a second search with the learned potential PET-MAD and D3(BJ) (170 atoms): 341 s on 8 vCPUs (Intel Xeon).", "searches for saddles and their ends with a learned potential, and not DFT (170 atoms): 130 s on one shared H100.", "single points on a second search's paths with the learned potential PET-MAD and D3(BJ) (170 atoms): 306 s on 4 vCPUs (AMD EPYC).", "r²SCAN+rVV10 relaxation in VASP, with the learned potential PET-MAD choosing the steps, 11 runs (167 to 170 atoms): 745 to 4,226 s each on 32 vCPUs (AMD EPYC, Intel Xeon).", "r²SCAN+rVV10 single point in VASP, after a rough start in RPBE, 13 runs (167 to 170 atoms): 661 to 1,209 s each on 32 vCPUs (AMD EPYC, Intel Xeon).", "r²SCAN+rVV10 relaxation of a molecule in VASP, with the learned potential PET-MAD choosing the steps, 2 runs (2 to 3 atoms): 57 to 66 s each on 8 vCPUs (AMD EPYC).", "r²SCAN+rVV10 single point of a molecule in VASP, after a rough start in RPBE, 2 runs (2 to 3 atoms): 81 to 91 s each on 8 vCPUs (AMD EPYC).", "r²SCAN+rVV10 search for saddles and their ends in VASP, with the learned potential PET-MAD choosing the steps (170 atoms): 25,420 s on 32 vCPUs (AMD EPYC).", "search for the lowest product with the learned potential PET-MAD and D3(BJ) (170 atoms): 408 s on 16 vCPUs (Intel Xeon).", "first guesses at the step's saddles with the learned potential PET-MAD and D3(BJ) (170 atoms): 365 s on 16 vCPUs (Intel Xeon).", "relaxations with a learned potential, and not DFT (167 atoms): 36 s on one shared H100.", "checks of the proposed structures with the learned potential PET-MAD and D3(BJ) (170 atoms): 35 s on 8 vCPUs (Intel Xeon).", "relaxations with the learned potential PET-MAD and D3(BJ) (167 atoms): 73 s on 8 vCPUs (AMD EPYC).", "rev-vdW-DF2 single point in VASP, after a rough start in RPBE, 4 runs (167 to 170 atoms): 511 to 837 s each on 16 vCPUs (AMD EPYC, Intel Xeon).", "RPBE single point in VASP, after a rough start in RPBE, 4 runs (167 to 170 atoms): 434 to 709 s each on 16 vCPUs (AMD EPYC, Intel Xeon).", "HSE06-D3(BJ) single point in VASP, after a rough start in RPBE, 4 runs (167 to 170 atoms): 1,465 to 3,302 s each on 32 vCPUs (AMD EPYC, Intel Xeon).", "rev-vdW-DF2 single point of a molecule in VASP, after a rough start in RPBE, 2 runs (2 to 3 atoms): 39 to 48 s each on 8 vCPUs (AMD EPYC).", "RPBE single point of a molecule in VASP, after a rough start in RPBE, 2 runs (2 to 3 atoms): 18 to 26 s each on 8 vCPUs (AMD EPYC).", "HSE06-D3(BJ) single point of a molecule in VASP, after a rough start in RPBE, 2 runs (2 to 3 atoms): 31 to 37 s each on 8 vCPUs (AMD EPYC).", "r²SCAN+rVV10 force constants by finite differences in VASP, 3 runs (167 to 170 atoms): 10,969 to 13,916 s each on 32 vCPUs (AMD EPYC).", "r²SCAN+rVV10 force constants by finite differences in VASP, 2 runs (2 to 3 atoms): 359 to 447 s each on 8 vCPUs (AMD EPYC)."]}